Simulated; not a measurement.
{"formula": "Ta4AlC3", "space_group": "P6_3/mmc", "property": "relaxed structure and ground state", "method": {"name": "MS2", "program": "VASP 6.6.1", "in_general": "The crystal is relaxed with density functional theory in VASP, a plane-wave PAW code, using MS2, a meta-GGA functional, with spin. DFT starts from a learned potential's guess (PET-MAD or PET-OMat) where that lies near the starting structure, and from the starting structure too where the guess goes far. A few collinear magnetic orders are tried wherever a moment survives, and the relaxation keeps the starting symmetry unless such an order lowers it. All this is at 0 K, for perfectly ordered crystals, without zero-point energy, spin–orbit coupling, a Hubbard U or long-range dispersion forces. VASP gives the energies, forces and stresses, and our own optimiser moves the atoms and the cell, with the stress corrected for the finite cutoff. In our tests, runs on one structure settled in states up to 0.17 eV per atom apart, and volumes were up to 8% too small.", "caveats": ["Two forms have this group. This is α, of the Ti₄AlN₃ type, and β is calculated apart."]}, "structure": {"cell": {"a": 3.112, "c": 24.079}, "sites": [["Ta", "4e", 0, 0, 0.1573], ["Ta", "4f", "1/3", "2/3", 0.0552], ["Al", "2c", "1/3", "2/3", 0.25], ["C", "2a", 0, 0, 0], ["C", "4f", "1/3", "2/3", 0.6079]], "relaxed_in": "MS2", "starting_structure": "a measured one from the Crystallography Open Database", "before_relaxation": {"space_group": "P6_3/mmc", "cell": {"a": 3.112, "c": 24.111}, "sites": [["Ta", "4e", 0, 0, 0.158], ["Ta", "4f", "1/3", "2/3", 0.0548], ["Al", "2c", "1/3", "2/3", 0.25], ["C", "2a", 0, 0, 0], ["C", "4f", "1/3", "2/3", 0.6079]]}}, "values": {"volume_Å3_per_atom": 12.62, "density_g_per_cm3": 12.94, "formation_energy_eV_per_atom": -0.567, "band_gap_eV": 0.0, "magnetic_order": "none"}, "measured": ["Measured at an unlisted temperature: a = 3.112 Å and c = 24.111 Å (Etzkorn et al., Inorganic Chemistry, 2007; COD 4307746). The relaxed volume is 0.1% smaller. In the measured cell, the relaxed fractional coordinates put every atom within 0.02 Å of its measured place."], "notes_on_the_results": {"notes": ["Relaxed Ta₄AlC₃: space group P6_3/mmc, 16 atoms in the primitive cell, 12.62 Å³ per atom, 12.94 g/cm³", "Neighbours: Ta1 has 3 C at 2.16 Å, 3 Al at 2.87 Å and 9 Ta (3 at 3.04 and 6 at 3.11 Å). Ta2 has 6 C (3 at 2.20 and 3 at 2.24 Å) and 12 Ta (3 at 3.04, 6 at 3.11 and 3 at 3.21 Å) [TaC₆ octahedron]. Al has 6 Ta at 2.87 Å and 6 Al at 3.11 Å [anticuboctahedron]. C1 has 6 Ta at 2.24 Å. C2 has 6 Ta (3 at 2.16 and 3 at 2.20 Å).", "Formation energy: −0.567 eV per atom, from bcc Ta (space group Im-3m), fcc Al (space group Fm-3m) and graphite (space group P6_3/mmc).", "Magnetism: no moments. No lower state came from starting with parallel spins.", "Band gap (MS2): none, so it is a metal. The density of states at the Fermi level, averaged over about 0.1 eV, is 0.34 per eV per atom."]}, "run_times": {"this_calculation": ["VASP, MS2 single point, 4 runs (16 atoms): from 4.3 min (36 k-points, spin-polarised, light settings) to 12 min (338 k-points) on 4 vCPUs, summing to 31 min.", "The learned potential PET-OMat, finite-difference Hessian to precondition DFT's relaxation, 2 runs (16 atoms): 11 to 14 s each on 4 vCPUs.", "VASP, MS2 relaxation, 2 runs (16 atoms): 12 min (200 k-points, 4 steps) and 26 min (338 k-points, 3 steps) on 16 vCPUs (AMD EPYC).", "VASP, MS2 single point with band energies (16 atoms, 338 k-points, bands at 90 k-points): 15 min on 16 vCPUs (Intel Xeon).", "Together these used 16 vCPU-hours."]}}